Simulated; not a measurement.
{"film": "amorphous InGaZnO₄", "defect": "one Cl in place of an O", "series": "Cl atoms in place of O in amorphous InGaZnO₄, from site to site", "method": "Plane-wave PAW DFT in our DFT code, at the one k-point (¼, ¼, ¼) and at the film's own fixed lattice. r²SCAN found the structures, with the middle of a smooth cutoff at 330 eV in the searches and then at 540 eV. HSE06, DD-PBE0 and HISS are single points at those structures, at 510 eV. DD-PBE0 has 1/ε∞ = 0.276 of exact exchange, by the film's calculated ε∞, and HISS is a double range-separated hybrid. An even number of electrons was relaxed without spin, and then tested for a lower magnetic state in r²SCAN, but not in the hybrids. \"HSE06, relaxed\" is no single point, but has each structure converged again in HSE06. At each charge DFT relaxed starting structures about the site. Where a first round of those gave a form of the wanted sort, with an even number of electrons, a learned potential proposed more. The lowest form of that sort was taken, which needn't be the lowest in the cell. Where hops were searched, it then settled, step by step, into any lower minimum that it reaches with its charge kept, either over less than 0.2 eV or, if that minimum is no hop away, by a way no higher than its lowest hop. The film wasn't annealed about it. At +1 it's the ion Cl⁻ at the chosen O's site, or within 2.5 Å of it. At −1, r²SCAN searched for a form that traps two further electrons on metals, of which one lies within 4.2 Å of that site or of the ion. Where there is none, or the level (+1/−1) lies over the conduction edge, it's a shallow donor as far as this search shows, and any such trap is at most metastable. Its starts had the ion at or beside its site, so that form and level are for an ion that has had no time to diffuse away. Parting into a neutral vacancy and a distant ion is often lower, and is estimated apart, where both were calculated. That adds the vacancy's formation energy to that of the added ion that is its cell's lowest in r²SCAN, with no interaction or barrier. Charge 0 wasn't searched, since all three traps of one electron that we tested gave it to the band in a larger cell. A formation energy has the Fermi level at the same method's conduction edge, counts Cl from ½Cl₂ and O from ½O₂ at rest, and has Kumagai and Oba's correction for a charge's images. A level (q/q′) is the Fermi level at which those charges' lowest forms tie. Unless they say otherwise, levels are counted from the same method's conduction edge in the perfect cell, with its atoms at rest, so a positive one is in the band. The valence edge is that cell's highest filled level, and a level under it means that the holes would rather be in the band. Two charges' forms may lie at different places, and what is calculated from both then includes the energy of that move. The edges are from a 2×2×2 mesh through Γ. Electrons that spread over more than a quarter of the atoms are the band's, and give no value. Atoms' charges and spins, lengths and harmonic wavenumbers are r²SCAN's, the last with all but the defect's own atoms held. A free energy adds the ideal gases, those atoms' modes and an O₂'s spin states, less the chosen O's three modes for each O of the film that those atoms include or replace, and no other change in the film's vibrations or edges. To see whether the glass itself had relaxed, each of r²SCAN's forms was undone and relaxed, which can miss a gain. A form one hop away wasn't, and may include one. It's the end of a hop that was recorded, and others may end lower. In, Ga and Zn count as bonded to O, F or N within 2.65, 2.35 and 2.5 Å, and to Cl within 0.35 more. Two anions are bonded within 2.1 Å, or 2.3 with Cl. A metal's count of O leaves out an added O₂. Its bond to O is broken or made if it passes that length by 0.15 Å on both sides. Coordinates are in Å from the middle of the defect's anions, or from the O that has most of a lone hole, as are a form's distances to the chosen site and to other forms. The film's change leaves out any atom that is added or taken out, with its bonds.", "film's_making": "The film is modelled by 8 cubic, periodic and stoichiometric cells of 168 atoms, with no surface and no hydrogen of their own. A learned potential cooled each from a melt, at 10 K/ps from 1,900 to 700 K, at no pressure. r²SCAN relaxed the cells to zero pressure, though a cube keeps a shear stress of about 1 GPa, and aged them: it put a vacancy (neutral, and +2) or a proton at each O, or a hydride beside each metal atom, relaxed, undid that and relaxed again, and kept any form that was over 0.04 eV lower with no O–O or metal–metal bond. A wider search can still find lower ones. A sputtered or ALD film isn't made so, and its structure may differ.", "known_errors": "At 30 sites of ten such defects in three compositions, r²SCAN's search was repeated with up to twice the starts and other random shakes. Of their 55 forms, 51 kept their energy within 0.05 eV. The other four differed by 0.3 to 0.5 eV (20 to 35% of r²SCAN's mean gap), two each way, so a search can miss a lower form. The two that fell were among the five traps beside F or Cl, so the level (+1/−1) may well be too high, there by 0.15 eV. In cells four times as large, relaxed again in r²SCAN at the lower cutoff and with no new search, 55 formation energies moved by 0.13 eV, and 39 levels by 0.12 (root mean squares; both about 9% of that gap). Those of charged added O, of two holes and of two trapped electrons moved by up to 0.5. At the same structures, 16 r²SCAN levels differed in VASP by 0.04 eV, and 47 formation energies by 0.08 (root mean squares; 3 and 6% of that gap). At 15 sites this defect's formation energy at +1 was higher there, by 0.13 eV (9%) on average, for a reason that we haven't traced. From each method's conduction edge, 27 two-electron levels of added O, and of N, F or Cl in an O's place, lay on average 0.60 eV higher in r²SCAN than in the RPA with G₀W₀'s edge, and 0.42 higher in HSE06 (20 and 14% of G₀W₀'s gap). DD-PBE0's and HISS's differed from the RPA's by 2 and 4% of it (root mean squares).", "lab_check": "No energy or level of this defect in an amorphous film was compared with a measurement, so those and their trends with composition are unchecked. In crystals, the enthalpies of making ZnCl₂, GaCl₃ and InCl₃ from their metals' oxides and Cl₂, with O₂ given off, were compared with measured ones, at 298 K and with r²SCAN's harmonic modes. HSE06's were 0.06 eV off for each Cl (a root mean square; 25% of these small enthalpies), within our bar of 0.2 eV, r²SCAN's 28%, DD-PBE0's 24% and HISS's 9%. HSE06's changes between metals were off by 12% of the measured changes, within our bar of 50%. None has dispersion, which would lower these open crystals, so errors may cancel there. HSE06's gap of amorphous InGaZnO₄ is 21% under measured ones, and DD-PBE0's and HISS's are 8 to 9% over.", "cell": {"atoms": "In24 Ga24 Zn24 O96", "side_Å": 12.96, "film's_density_g/cm³": 5.84}, "site": "cell 4, site 162 (InGaZn), an O that was chosen at random, apart from its cell's others", "that_O_in_the_perfect_film": {"its_metals_(and_how_many_O_each_has)": "Ga at 1.86 Å (4 O), Zn at 1.97 Å (5 O), In at 2.21 Å (6 O)", "Bader_charge_e": -1.32, "electron's_potential_energy_over_the_mean_at_O_eV": 0.04, "atoms_within_3.5_Å_of_it_xyz": "O 0.00 0.00 0.00; Ga -1.39 0.02 -1.24; Zn 0.07 -1.94 0.35; In -0.19 1.22 1.84; Ga 0.56 2.25 -1.41; O 1.11 -2.00 -1.64; O -1.07 1.62 -2.04; O 0.30 2.80 0.39; O -2.00 -1.67 1.30; O 1.66 -1.86 1.64; Ga 2.03 -0.48 -2.18; O 2.01 1.30 1.95; In 2.99 -0.28 0.99; O -3.13 -0.05 -0.58; O -1.57 -1.36 -2.45; O -2.30 1.38 1.80; O 1.58 1.25 -2.57; O -0.30 -0.32 3.35"}, "cell's_gap_eV": {"r²SCAN": 1.54, "HSE06": 2.65, "DD-PBE0": 3.6, "HISS": 3.55, "HSE06, relaxed": 2.73}, "calculated_static_permittivity_in_the_correction": 13.1, "charges": [{"charge": "+1", "starting_structures": "26", "it_is": "a chloride ion", "its_anions": [{"atom": "Cl", "its_metals_(and_how_many_O_each_has)": "Ga at 2.35 Å (3 O), Zn at 2.47 Å (4 O), In at 2.63 Å (5 O)", "Bader_charge_e": -0.67}], "from_the_chosen_site_Å": 0.14, "film's_change": {"furthest_move": "Zn by 1.40 Å", "move_over_0.5_Å": "2 Zn, 3 O and 4 Ga", "bonds_broken": "1 In–O, 3 Ga–O and 2 Zn–O", "bonds_made": "1 Ga–O and 3 Zn–O"}, "atoms_within_3.5_Å_xyz": "Cl 0.00 0.00 0.00; Ga -1.74 0.13 -1.57; Zn 0.72 -2.31 0.47; In -0.19 1.52 2.14; O 1.11 -1.89 -1.77; Ga 0.45 2.41 -1.41; O 1.83 -1.40 1.74; O -2.15 -1.49 1.39; O -1.14 1.75 -2.11; O 0.30 2.92 0.44; Ga 2.07 -0.35 -2.17; In 2.96 0.17 0.99; O 1.59 1.40 -2.43; O -3.20 0.16 -0.53; O 2.04 1.67 2.07; O -2.30 1.52 1.91; O -1.79 -1.32 -2.63; O -0.26 -0.13 3.46", "its_own_atoms'_wavenumbers_cm⁻¹": [272, 251, 173], "formation_energy_eV": {"r²SCAN": 1.79, "HSE06": 1.98, "DD-PBE0": 2.33, "HISS": 2.16, "HSE06, relaxed": 2.0}, "of_which_the_images'_correction_in_r²SCAN_eV": 0.12, "to_add_for_a_free_energy_eV": {"against": "1 bar of Cl₂ and 0.2 bar of O₂"}}, {"charge": "−1", "starting_structures": "46, of which 28 shared their charge with a band, or had no bond to hold it", "it_is": "a chloride ion, with two electrons trapped near it", "its_anions": [{"atom": "Cl", "its_metals_(and_how_many_O_each_has)": "Zn at 2.35 Å (4 O), In at 2.61 Å (5 O), Ga at 2.65 Å (4 O)", "Bader_charge_e": -0.66}], "trapped_electrons": {"of_the_highest_filled_level": "Ga with 3 O has 30% (and gains 0.86 e)"}, "from_the_chosen_site_Å": 0.17, "film's_change": {"furthest_move": "Ga by 2.71 Å", "move_over_0.5_Å": "1 Ga, 3 O and 2 Zn", "bonds_broken": "2 In–O, 1 Ga–O and 1 Zn–O", "bonds_made": "1 Ga–O and 2 Zn–O"}, "atoms_within_3.5_Å_xyz": "Cl 0.00 0.00 0.00; Zn 0.43 -2.27 0.45; In -0.26 1.43 2.17; Ga 0.34 2.25 -1.37; O 1.02 -1.97 -1.86; O 0.18 2.85 0.47; Ga 1.98 -0.38 -2.15; O -2.11 -1.51 1.42; O 1.69 -1.70 1.89; O -1.16 1.67 -2.27; In 2.92 -0.12 1.14; O 1.94 1.47 2.11; O 1.53 1.36 -2.50; O -3.27 0.33 -0.43; O 3.27 -0.35 -0.83", "its_own_atoms'_wavenumbers_cm⁻¹": [271, 212, 145], "trapped_electrons'_Kohn–Sham_level_from_the_conduction_edge_eV": {"r²SCAN": 0.14, "HSE06": -0.23, "DD-PBE0": -0.99, "HISS": -0.51, "HSE06, relaxed": -0.52}, "formation_energy_eV": {"r²SCAN": 3.48, "HSE06": 3.58, "DD-PBE0": 3.27, "HISS": 3.77, "HSE06, relaxed": 3.52}, "of_which_the_images'_correction_in_r²SCAN_eV": 0.07, "to_add_for_a_free_energy_eV": {"against": "1 bar of Cl₂ and 0.2 bar of O₂"}}], "between_the_charges'_forms_in_r²SCAN_Å": {"+1 and −1": 0.1}, "levels_from_the_conduction_edge_eV": {"(+1/−1)": {"r²SCAN": 0.84, "HSE06": 0.8, "DD-PBE0": 0.47, "HISS": 0.81, "HSE06, relaxed": 0.76}}, "stablest_of_these_charges_at_the_conduction_edge,_before_any_hop": {"r²SCAN": "+1", "HSE06": "+1", "DD-PBE0": "+1", "HISS": "+1", "HSE06, relaxed": "+1"}, "those_methods_agree_on_it": true, "formation_energy_of_this_site's_bare_vacancy,_before_any_settling_elsewhere,_by_charge_eV": {"+2": {"r²SCAN": 3.87, "HSE06": 4.05, "DD-PBE0": 4.89, "HISS": 4.96, "HSE06, relaxed": 4.09}, "0": {"r²SCAN": 4.07, "HSE06": 3.87, "DD-PBE0": 3.93, "HISS": 4.2, "HSE06, relaxed": 3.87}}, "energy_of_filling_it_from_½Cl₂,_with_electrons_at_the_conduction_edge_eV": {"from charge 0 to +1": {"r²SCAN": -2.28, "HSE06": -1.9, "DD-PBE0": -1.6, "HISS": -2.04, "HSE06, relaxed": -1.87}, "from charge +2 to +1": {"r²SCAN": -2.08, "HSE06": -2.07, "DD-PBE0": -2.55, "HISS": -2.8, "HSE06, relaxed": -2.09}}, "if_it_parts_into_that_vacancy_and_a_distant_ion": {"added_ions_compared_in_this_cell": 2, "formation_energy_of_the_lowest_at_−1_eV": {"r²SCAN": -1.13, "HSE06": -1.04, "DD-PBE0": -1.5, "HISS": -1.64, "HSE06, relaxed": -1.07}, "its_sum_with_the_neutral_vacancy's_eV": {"r²SCAN": 2.94, "HSE06": 2.83, "DD-PBE0": 2.44, "HISS": 2.56, "HSE06, relaxed": 2.8}, "that_sum_over_the_searched_form_at_−1_eV": {"r²SCAN": -0.54, "HSE06": -0.75, "DD-PBE0": -0.84, "HISS": -1.21, "HSE06, relaxed": -0.72}, "level_(+1/−1)_with_that_sum,_from_the_conduction_edge_eV": {"r²SCAN": 0.57, "HSE06": 0.43, "DD-PBE0": 0.05, "HISS": 0.2, "HSE06, relaxed": 0.4}}, "notes": ["At charge +1, this is the form into which it settled while its hops were searched, 0.17 eV under the first search's lowest in r²SCAN. ", "At charge +1, the film doesn't go back once the defect is undone, but in r²SCAN stays 0.20 eV over where it began.", "At charge −1, in r²SCAN and HSE06, the highest filled level lies over the conduction edge or within 0.3 eV of it, so in a larger cell the band may take its electrons.", "At charge −1, the film doesn't go back once the defect is undone, but in r²SCAN stays 0.48 eV over where it began.", "In r²SCAN, HSE06, DD-PBE0, HISS and relaxed HSE06 it's a shallow donor here, unless the ion can leave its site behind, and this form at −1 is at most metastable."], "note_on_the_runs": "A run of rough relaxations has up to four, with the time of all and the steps of the longest.", "run_times": ["rough r²SCAN relaxations of a search, in our DFT code, 38 runs (168 atoms): 55 to 1,874 s each on 4 vCPUs (AMD EPYC, Intel Xeon).", "relaxations with a learned potential, and not DFT (168 atoms): 6 s on one shared H100.", "r²SCAN relaxation and single point, in our DFT code, 5 runs (168 atoms): 185 to 461 s each on 8 vCPUs (AMD EPYC, Intel Xeon).", "single points in HSE06, DD-PBE0, HISS, with the search for lower states, in our DFT code, 3 runs (168 atoms): 42 to 64 s each on one H100.", "HSE06 relaxation and single point, in our DFT code, 3 runs (168 atoms): 24 to 29 s each on one H100.", "r²SCAN force constants by finite differences, in our DFT code, 4 runs (168 atoms): 187 to 732 s each on 8 vCPUs (AMD EPYC, Intel Xeon).", "the molecule Cl₂ in each method, with its modes, in our DFT code (2 atoms): 143 s on 8 vCPUs (AMD EPYC).", "the molecule O₂ in each method, in our DFT code (2 atoms): 231 s on 8 vCPUs (AMD EPYC).", "r²SCAN relaxation and single point, in our DFT code (168 atoms): 13 s on one H200.", "single points in HSE06, DD-PBE0, HISS, with the search for lower states, in our DFT code (168 atoms): 51 s on one H200.", "HSE06 relaxation and single point, in our DFT code (168 atoms): 25 s on one H200.", "single points in r²SCAN, HSE06, DD-PBE0, HISS, with the search for lower states, in our DFT code (168 atoms): 118 s on one H200.", "single points in HSE06, with the search for lower states, in our DFT code (168 atoms): 38 s on one H200."]}